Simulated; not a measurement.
{"formula": "Na3PS4", "space_group": "P-42_1c", "property": "relaxed structure and ground state", "method": {"name": "PBEsol", "program": "dft", "in_general": "The crystal is relaxed with density functional theory in a plane-wave PAW code, using PBEsol, a GGA functional, with spin. DFT starts from a learned potential's guess (PET-MAD or PET-OMat) where that lies near the starting structure, and from the starting structure too where the guess goes far. A few collinear magnetic orders are tried wherever a moment survives, and the relaxation keeps the starting symmetry unless such an order lowers it. All this is at 0 K, for perfectly ordered crystals, without zero-point energy, spin–orbit coupling, a Hubbard U or long-range dispersion forces."}, "structure": {"cell": {"a": 6.894, "c": 7.031}, "sites": [["Na", "2a", 0, 0, 0], ["Na", "4d", 0, 0.5, 0.0742], ["P", "2b", 0, 0, 0.5], ["S", "8e", 0.1542, 0.1908, 0.3321]], "relaxed_in": "PBEsol", "starting_structure": "a measured one from the Crystallography Open Database", "before_relaxation": {"space_group": "P-42_1c", "cell": {"a": 6.959, "c": 7.083}, "sites": [["Na", "2a", 0, 0, 0], ["Na", "4d", 0, 0.5, 0.0719], ["P", "2b", 0, 0, 0.5], ["S", "8e", 0.1545, 0.1859, 0.3339]]}}, "values": {"volume_Å3_per_atom": 20.88, "density_g_per_cm3": 2.27, "formation_energy_eV_per_atom": -0.905, "band_gap_eV": 2.11, "least_direct_gap_eV": 2.11, "magnetic_order": "none"}, "measured": ["Measured at 300 K: a = 6.959 Å and c = 7.083 Å (Nishimura et al., Journal of Materials Chemistry A, 2017; COD 7229732). The relaxed volume is 2.6% smaller. In the measured cell, the relaxed fractional coordinates put every atom within 0.04 Å of its measured place."], "notes_on_the_results": {"notes": ["Relaxed Na₃PS₄: space group P-42_1c, 16 atoms in the primitive cell, 20.88 Å³ per atom, 2.27 g/cm³", "Neighbours: Na1 has 8 S (4 at 2.88 and 4 at 3.41 Å) [NaS₈ triangular dodecahedron]. Na2 has 6 S (2 at 2.80, 2 at 2.93 and 2 at 2.99 Å). P has 4 S at 2.06 Å. S has 1 P at 2.06 Å and 5 Na (4 at 2.80 to 2.99 and 1 at 3.41 Å). The shortest Na–Na distance is 3.49 Å and Na–P 3.49 Å.", "Formation energy: −0.905 eV per atom, from bcc Na (space group Im-3m), black P (space group Cmce; measured enthalpies usually start from red P or else from white P, which lies higher) and orthorhombic S₈ (space group Fddd).", "Magnetism: no moments survive from a start with parallel spins.", "Band gap (PBEsol): 2.11 eV, direct, at Γ."]}, "run_times": {"this_calculation": ["PBEsol single point, 2 runs (16 atoms): 8 s (36 k-points, spin-polarised) and 19 s (108 k-points) on 4 vCPUs.", "PBEsol relaxation (16 atoms, 36 k-points, 5 steps): 25 s on 4 vCPUs (Intel Xeon).", "PBEsol single point with band energies, 2 runs (16 atoms, 36 k-points): 11 s (bands at 3 k-points) and 26 s (bands at 42 k-points) on 4 vCPUs (Intel Xeon).", "Together these used 5.9 vCPU-minutes."]}}